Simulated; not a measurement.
{"formula": "RbLiBaF4", "space_group": "Cmcm", "property": "orbital make-up of the electronic states", "method": {"name": "r²SCAN, with Löwdin's projections of the states", "program": "our DFT code", "known_error": "In our tests on 61 crystals, our DFT code and VASP agreed within 0.05 eV on a centre and 1 point on a share nine times in ten, but another choice of orbitals often changes a share by 10 to 60% of itself, and typically moves a centre by 0.1 eV, or by 0.3 for an early metal's d and 0.7 for a metal's p."}, "notes": ["Our DFT code projects the states on free atoms' orbitals, made orthogonal by Löwdin's method, and our own script averages over energy, so counts and shares are approximate.", "A shell's centre is the mean energy of the middle 80% of its filled states, over all its element's atoms, and its marks are the means around their 10% and 90% points. Its count includes its share of the bonds, so a formally empty shell has one too.", "What a shell has below the lowest energy that is counted, as in the 2s bands of N, O and F, is left out, so its count can be short.", "Energies are from the valence-band top, and states are counted down to −12 eV, or −17 for Rb 4p and Ba 5p. A shell may have gaps between its marks, so its centre is a mean and needn't be a level. Weight in a distant band can pull a mark far out, and the centre too.", "The shares of the highest filled and the lowest empty state are means over any states that are degenerate with them. Those within 0.3 eV can differ, since a flatter band nearby can outweigh that state.", "The empty d shell of Ba is projected on for the shares, and not for the counts.", "The d shell of Ba is wide enough to take in part of the neighbours' states, so its weight in the filled states can be too high.", "These states are calculated without spin–orbit coupling, which would split Ba 5p and Rb 4p.", "The remaining notes are on the crystal's structure and ground state.", "The gap of a halide in r²SCAN is typically 25 to 35% too narrow, by our tests."], "caution": "Some of these results are doubtful; see the notes after them.", "structure": {"cell": {"a": 5.595, "b": 14.134, "c": 5.564}, "sites": [["Rb", "4c", 0, 0.1042, 0.25], ["Li", "4c", 0, 0.7651, 0.25], ["Ba", "4c", 0, 0.3783, 0.25], ["F", "4c", 0, 0.5659, 0.25], ["F", "4c", 0, 0.904, 0.25], ["F", "8d", 0.25, 0.25, 0]], "relaxed_in": "r²SCAN", "starting_structure": "a calculated one from the Alexandria database"}, "values": {"filled_shells": {"Rb 4p": {"electrons_per_atom": 6.0, "centre_eV": -6.87, "lower_mark_eV": -7.0, "upper_mark_eV": -6.5}, "Ba 5p": {"electrons_per_atom": 5.9, "centre_eV": -8.74, "lower_mark_eV": -8.9, "upper_mark_eV": -7.6}, "F 2p": {"electrons_per_atom": 5.8, "centre_eV": -0.87, "lower_mark_eV": -1.8, "upper_mark_eV": -0.3}}, "shares_within_0.3_eV_of_the_valence_band_top_percent": {"F 2p": 97, "the rest": 2}, "shares_within_0.3_eV_of_the_conduction_band_bottom_percent": {"Ba 5d": 47, "F 2p": 1, "the rest": 52}, "shares_of_the_highest_filled_state_percent": {"F 2p": 99}, "shares_of_the_lowest_empty_state_percent": {"Ba 5d": 2, "the rest": 98}}, "ground_state": {"method": "r²SCAN", "program": "our DFT code", "energy_above_hull_meV_per_atom": 22, "magnetic_order": "none"}, "notes_on_the_results": {"notes": ["The highest energy at which Rb 4p holds most of the states is −6.66 eV, and the next band begins 4.35 eV above that. The highest energy at which Ba 5p holds most of the states is −8.41 eV, and the next band begins 1.25 eV above that.", "The rest of the states lies in shells that aren't named, such as most elements' outer s, or in no orbital, as between the atoms. At the conduction-band bottom it is so large that the named shells are a poor description. Most metals' empty p shells aren't projected on, so their neighbours' counts and shares take in part of that weight."]}, "run_times": {"this_property": ["Our DFT code, r²SCAN single point with density of states, 2 runs (14 atoms, 5×5×5 k-mesh, 1,210-point k-mesh for the density of states): 28 to 36 s each on 16 vCPUs (Intel Xeon).", "Of these, the runs added for the analysis of the shells (methods run: r²SCAN) used 7.5 vCPU-minutes.", "Of these, the runs added for the analysis of the band edges (methods run: r²SCAN) used 9.6 vCPU-minutes.", "A calculation may also rest on runs that weren't added for it."]}}